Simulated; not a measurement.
{"formula": "C19H15NO4", "space_group": "P-1", "property": "relaxed structure and formation energy", "method": {"name": "r²SCAN+rVV10", "program": "dft", "known_error": "On molecular and organic crystals with hydrogen in our tests, none with a Hubbard U, it put 14 formation energies 0.1 eV per atom below their measured enthalpies, and made volumes 5% too small, on average. Its competing phases and elements may have used any of our builds. Put on one zero, their energies agreed within 0.13 meV per atom in nine of ten, but about one magnetic run in fifty ended in another state."}, "notes": ["The hull is built from a list of measured and predicted phases of these elements, in the same method. Most of those were relaxed by a learned potential and then loosely by DFT, which in a few left the potential's cell as it was.", "The formation energy leaves out zero-point energy, which matters with so much hydrogen.", "The cohesive energy is relative to free atoms, and not to free molecules.", "An organic compound can lie far above the hull and still keep, since its bonds change only over high barriers.", "The groups are judged by their atoms' distances, and leave out bonds to metals.", "A label such as C1 counts that element's sites, in the structure's order.", "The formation energy is relative to graphite, H₂ molecules, O₂ molecules and N₂ molecules.", "Our list of phases has no other structure of this formula, so none was compared.", "In a crystal of molecules, the gap in r²SCAN+rVV10 was typically 35 to 45% narrower than by G₀W₀ in our tests."], "structure": {"cell": {"a": 6.584, "b": 7.966, "c": 13.502, "alpha": 90.63, "beta": 94.99, "gamma": 97.36}, "sites": [["C", "2i", 0.0099, 0.0729, 0.2927], ["C", "2i", 0.0829, 0.0744, 0.7741], ["C", "2i", 0.1263, 0.6111, 0.0946], ["C", "2i", 0.1917, 0.5263, 0.1779], ["C", "2i", 0.2154, 0.1611, 0.2692], ["C", "2i", 0.2444, 0.6725, 0.4847], ["C", "2i", 0.2522, 0.7899, 0.9452], ["C", "2i", 0.2727, 0.6892, 0.0367], ["C", "2i", 0.2969, 0.3146, 0.3369], ["C", "2i", 0.3158, 0.7624, 0.4046], ["C", "2i", 0.3395, 0.1812, 0.5117], ["C", "2i", 0.3533, 0.5614, 0.6572], ["C", "2i", 0.3848, 0.6553, 0.5657], ["C", "2i", 0.4031, 0.2225, 0.0099], ["C", "2i", 0.4017, 0.5146, 0.2041], ["C", "2i", 0.4109, 0.2733, 0.4324], ["C", "2i", 0.451, 0.4059, 0.8548], ["C", "2i", 0.4791, 0.1651, 0.5934], ["C", "2i", 0.4792, 0.6813, 0.0631], ["H", "2i", 0.0351, 0.3806, 0.9243], ["H", "2i", 0.0067, 0.9068, 0.1635], ["H", "2i", 0.0998, 0.1896, 0.7305], ["H", "2i", 0.0769, 0.4722, 0.2252], ["H", "2i", 0.0847, 0.6186, 0.4839], ["H", "2i", 0.1695, 0.3836, 0.3527], ["H", "2i", 0.1716, 0.7167, 0.8812], ["H", "2i", 0.1792, 0.9034, 0.9558], ["H", "2i", 0.1811, 0.1239, 0.511], ["H", "2i", 0.2382, 0.0537, 0.8022], ["H", "2i", 0.1988, 0.1974, 0.191], ["H", "2i", 0.2112, 0.775, 0.3394], ["H", "2i", 0.2897, 0.4106, 0.8351], ["H", "2i", 0.326, 0.0691, 0.2709], ["H", "2i", 0.4255, 0.0936, 0.656], ["O", "2i", 0.0795, 0.8803, 0.639], ["O", "2i", 0.1936, 0.4838, 0.6823], ["O", "2i", 0.2192, 0.1947, 0.0156], ["O", "2i", 0.462, 0.8407, 0.9226], ["N", "2i", 0.4547, 0.4253, 0.2889]], "relaxed_in": "r²SCAN+rVV10", "before_relaxation": {"source": "a measured one from the Crystallography Open Database", "space_group": "P-1", "cell": {"a": 6.665, "b": 8.248, "c": 13.659, "alpha": 90.41, "beta": 94.38, "gamma": 98.48}, "sites": [["C", "2i", 0.0141, 0.0791, 0.2898], ["C", "2i", 0.0704, 0.0679, 0.7737], ["C", "2i", 0.1328, 0.6102, 0.0988], ["C", "2i", 0.195, 0.5273, 0.1805], ["C", "2i", 0.2192, 0.1676, 0.27], ["C", "2i", 0.2482, 0.6693, 0.4895], ["C", "2i", 0.2625, 0.7862, 0.9509], ["C", "2i", 0.2796, 0.6864, 0.0413], ["C", "2i", 0.2967, 0.3172, 0.3374], ["C", "2i", 0.3181, 0.7606, 0.4113], ["C", "2i", 0.3407, 0.1836, 0.509], ["C", "2i", 0.3579, 0.5559, 0.6579], ["C", "2i", 0.3883, 0.6509, 0.5679], ["C", "2i", 0.3977, 0.228, 0.0061], ["C", "2i", 0.4014, 0.5165, 0.2057], ["C", "2i", 0.4102, 0.2768, 0.431], ["C", "2i", 0.4515, 0.4065, 0.8528], ["C", "2i", 0.4797, 0.1664, 0.5878], ["C", "2i", 0.4817, 0.6779, 0.0663], ["H", "2i", 0.0074, 0.3851, 0.9174], ["H", "2i", 0.0178, 0.9233, 0.1729], ["H", "2i", 0.0767, 0.1669, 0.7341], ["H", "2i", 0.0954, 0.4759, 0.2209], ["H", "2i", 0.1097, 0.621, 0.4898], ["H", "2i", 0.1811, 0.3757, 0.3522], ["H", "2i", 0.1829, 0.7202, 0.8965], ["H", "2i", 0.1965, 0.8834, 0.9637], ["H", "2i", 0.2029, 0.1332, 0.5085], ["H", "2i", 0.2075, 0.0562, 0.8013], ["H", "2i", 0.2138, 0.2041, 0.2011], ["H", "2i", 0.2267, 0.7737, 0.356], ["H", "2i", 0.311, 0.4116, 0.8379], ["H", "2i", 0.3187, 0.0895, 0.2769], ["H", "2i", 0.4358, 0.1035, 0.6423], ["O", "2i", 0.0787, 0.8781, 0.6447], ["O", "2i", 0.2, 0.4772, 0.6827], ["O", "2i", 0.2164, 0.2014, 0.0124], ["O", "2i", 0.4716, 0.8349, 0.9278], ["N", "2i", 0.453, 0.4294, 0.2899]]}}, "values": {"formation_energy_eV_per_atom": -0.207, "energy_above_hull_meV_per_atom": 194, "cohesive_energy_eV_per_atom": 5.28, "band_gap_eV": 2.87, "gap_is_direct": true, "least_direct_gap_eV": 2.87, "density_g_per_cm3": 1.53, "volume_Å3_per_atom": 8.97, "magnetic_order": "none", "covalent_groups_of_non_metals_per_formula_unit": {"C19H15NO4": 1}, "dimensions_of_bonding": 0, "is_polar": false, "nearest_neighbours_Å": {"C–H": 1.08, "C–O": 1.21, "C–C": 1.38, "C–N": 1.39}, "neighbours": {"C1": "1 O at 1.22 Å and 2 C at 1.50 Å", "C2": "3 H at 1.09 Å and 1 C at 1.50 Å", "C3, C4, C6, C10, C11, C17 and C18": "1 H at 1.08 Å and 2 C at 1.38 to 1.41 Å (C–C–C 118 to 122°)", "C5": "2 H at 1.10 Å (104° apart) and 2 C at 1.50 and 1.53 Å (C–C–C 114°)", "C7": "2 H at 1.09 and 1.10 Å (109° apart), 1 O at 1.45 Å and 1 C at 1.49 Å (O–C–C 104°)", "C8, C13, C16 and C19": "3 C at 1.38 to 1.50 Å", "C9": "1 H at 1.10 Å, 1 N at 1.47 Å and 2 C at 1.50 and 1.53 Å", "C12": "1 O at 1.23 Å, 1 N at 1.39 Å and 1 C at 1.47 Å", "C14": "2 O at 1.21 and 1.36 Å and 1 C at 1.47 Å", "C15": "1 N at 1.40 Å and 2 C at 1.40 and 1.41 Å", "H1, H2, H3, H4, H5, H6, H7, H8, H9, H10, H11, H12, H13, H14 and H15": "1 C at 1.08 to 1.10 Å", "O1, O2 and O3": "1 C at 1.21 to 1.23 Å", "O4": "2 C at 1.36 and 1.45 Å (111° apart)", "N": "3 C (1 at 1.39, 1 at 1.40 and 1 at 1.47 Å)"}, "lowest_mixture_of_other_formulas": [{"formula": "C", "share_of_atoms": 0.462}, {"formula": "H2O", "space_group": "R-3", "share_of_atoms": 0.231, "formation_energy_eV_per_atom": -1.067, "structure_is_from": "the Materials Project"}, {"formula": "NH3·H2O", "space_group": "Pbca", "share_of_atoms": 0.179, "formation_energy_eV_per_atom": -0.675}, {"formula": "CH4", "space_group": "I-43m", "share_of_atoms": 0.128, "formation_energy_eV_per_atom": -0.258, "structure_is_from": "the Materials Project"}], "energy_above_that_mixture_meV_per_atom": 194}, "measured": ["Measured at 153 K: a = 6.665 Å, b = 8.248 Å, c = 13.659 Å, α = 90.41°, β = 94.38° and γ = 98.48° (Zeitschrift für Kristallographie - New Crystal Structures 223, 27, 2008; COD 8102203). The relaxed volume is 5.5% smaller. In the measured cell, the relaxed fractional coordinates put every atom but H within 0.11 Å of its measured place, and every H within 0.25 Å. A measured place of H is often rough, above all where it was found with X-rays, which hardly see H and put it too near the atom that it is bonded to."], "notes_on_the_results": {"notes": ["DFT reaches this structure both by itself and after a learned potential has taken the relaxation's first steps. No distortion of lower symmetry was looked for, except any that an order of spins or orbitals brings, so the crystal may be unstable against one.", "Its volume ends 6% smaller than in the measured structure from which it began. The calculation leaves out thermal and zero-point expansion.", "The strongest bonds, judged by their lengths, form separate C₁₉H₁₅O₄N groups, and the shortest contact between those is H–H at 2.14 Å. Between atoms other than H it is C–O at 3.01 Å.", "No moments survive from a start with parallel spins.", "The band gap is direct, at the zone-boundary point k = (0.5, 0, 0). Here k is in the reciprocal axes of the conventional cell."]}, "run_times": {"relaxation_and_ground_state": ["The learned potential PET-MAD, first guess at the structure, which DFT may not use (78 atoms): 51 s on 4 vCPUs (Intel Xeon).", "r²SCAN+rVV10 single point, 2 runs (78 atoms, 18 k-points, spin-polarised): 21 to 32 s each on 16 vCPUs (Intel Xeon).", "r²SCAN+rVV10 relaxation, 4 runs (78 atoms): from 11 s (18 k-points, 2 steps) to 37 s (18 k-points, 14 steps) on 16 vCPUs (AMD EPYC), summing to 1.8 min.", "r²SCAN+rVV10 single point with band energies, 3 runs (78 atoms, 18 k-points): from 13 s (bands at 24 k-points) to 52 s (bands at 61 k-points) on 16 vCPUs, summing to 81 s.", "Together these used 67 vCPU-minutes."]}}